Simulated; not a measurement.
{"title": "AsH₃(g) → AsH₂* + H*, at an adatom and the nearest rest atom (bare Si and bare Si) on Si(111)-2×2 with adatoms", "sort": "dissociative adsorption", "process": "epitaxy on Si from the vapour, or its doping, pretreatment or contamination", "equation": "AsH₃(g) → AsH₂* + H*", "surface": "Si(111)-2×2 with adatoms: one adatom over a second-layer atom (the T4 site) and one rest atom in each 2×2 unit, as a model of the clean face's larger reconstruction. It is clean. The site is an adatom and the nearest rest atom (Si and Si), which are bare. In the equation, * marks a group on the surface.", "molecules": ["arsine"], "series": [{"series": "dissociative adsorption, as the face changes (reaction: AsH₃(g) → AsH₂* + H*; crystal: Si; cover of the other sites: none)", "what_changes": "the face", "here": "(111)-2×2 with adatoms, at an adatom and the nearest rest atom (bare Si and bare Si)"}, {"series": "dissociative adsorption, as the reaction changes (crystal: Si; face: (111)-2×2 with adatoms; cover of the other sites: none; at an adatom and the nearest rest atom (bare Si and bare Si))", "what_changes": "the reaction", "here": "AsH₃(g) → AsH₂* + H*"}, {"series": "dissociative adsorption, as the crystal changes (reaction: AsH₃(g) → AsH₂* + H*; face: (111)-2×2 with adatoms; cover of the other sites: none; site: an adatom and the nearest rest atom)", "what_changes": "the crystal", "here": "Si, at an adatom and the nearest rest atom (bare Si and bare Si)"}], "method": {"slab": "The slab has 8 atomic layers, and was built at the bulk's r²SCAN+rVV10 lattice constants. Its lowest two layers are held, as is the underside's ending of H. The top's reconstruction and cover were chosen, and weren't tested against others. For this record DFT relaxed all but the 36 held atoms of the slab's 111 (Si₉₉H₁₂), in a periodic cell of 13.31 by 13.31 Å at 60° (1.54 nm²) that is 30 Å high.", "dft": "Plane-wave PAW DFT in our DFT code, with a cutoff of 510 eV (around which the plane waves fade out), a 2×2 mesh of k-points shifted from Γ by 0.5 and 0.5 of a step, Gaussian smearing of 0.02 eV and a dipole correction. Each gas is one molecule in a box, at the same cutoff. Structures were converged on r²SCAN+rVV10's own forces, to 0.03 eV/Å unless a doubt says otherwise, by our optimiser, in which a learned potential only chooses the next point. Each energy is then a single point with a search for lower electronic states, magnetic ones included. The values in HSE06-D3(BJ), rev-vdW-DF2 and RPBE are such single points on r²SCAN+rVV10's structures, and not those methods' own minima or saddles. RPBE has no dispersion term, so can put a state that dispersion binds, as it does a large adsorbed molecule, far too high.", "search": "Paths were searched with the potential PET-MAD (PET-MAD-S 1.6, learned from r²SCAN without spin), with D3(BJ) added. From 4 choices of reacting atoms it relaxed 101 poses with the bonds half made, tried to climb from 11 of them to saddles, and drove the bonds from 10 other starts, and found 18 paths, repeats included. The choices were of these sorts: AsH₂ goes to the Si adatom and H to the Si rest atom; AsH₂ goes to the Si rest atom and H to the Si adatom. 4 of the lowest paths were then tried in DFT. The record gives one that runs downhill from the gas if there is one, and otherwise the lowest, preferring those without side reactions. Each saddle has a negative curvature in DFT, and was followed down on both sides. A lower path, or another reaction altogether, may exist. Any barrier between the gas and the path's start wasn't searched for in DFT.", "zero_point_terms": "They are harmonic, from the vibrations of 13 atoms at and around the reacting bonds, with all the others held. Each is for r²SCAN+rVV10's own states, and needn't suit a method whose value is between others.", "warnings": "The optimiser's points go through the program's interface for dynamics, which can warn of a trajectory's energy whenever the search jumps to an unrelated structure. A real change of electronic state at a given structure shows against its single point, and is then listed as a doubt."}, "known_errors": ["This sort of step missed our check against measurements. Against 3 measured activation energies of hydrides' and HCl's sticking on Si(001) and Ge(001), with zero-point terms added and the lowest of our mechanisms for each, r²SCAN+rVV10 was off by 0.33 eV on average (98% of their mean size), and too low in each. On the same structures the error was 0.26 eV (77%) in HSE06-D3(BJ), 0.21 eV (62%) in rev-vdW-DF2, 0.19 eV (57%) in RPBE. An apparent activation energy of sticking is only a rough measure of the saddle's energy from the gas.", "In 94 random steps of this kind, a second search with two to four times the tries found a path more than 0.1 eV lower, or one with no barrier, in 6, where barriers averaged 1.0 eV. Six slower ones hadn't ended, and neither search can find a mechanism that wasn't among its routes.", "On our structures, mostly of non-metals, VASP's single points repeated 133 of r²SCAN+rVV10's barriers to 0.008 eV on average (1% of their mean size), and 159 reaction energies to 0.012 eV (1%). A finer k-mesh moved such values by under 0.01 eV on average (under 1%), and by 0.17 eV at most.", "Energies are electronic ones, extrapolated to no smearing, with no zero-point, thermal or entropy terms and no spin–orbit coupling. They hold for this slab and coverage, and the slab's size wasn't varied for this case."], "reacting_bonds": {"site_and_mechanism": "AsH₂ goes to the Si adatom and H to the Si rest atom", "bonds_to_form": ["As112–Si110", "H113–Si3"], "bonds_to_break": ["As112–H113"]}, "outcome": "One saddle was found on the path.", "values": [{"quantity": "barrier", "definition": "The energy of the saddle less that of the path's start.", "eV": {"r²SCAN+rVV10": 0.07, "HSE06-D3(BJ)": 0.03, "rev-vdW-DF2": 0.06, "RPBE": 0.18}, "agreement": "The slab's 3 methods with dispersion span 0.04 eV.", "zero_point_term_to_add_eV": {"r²SCAN+rVV10": -0.04}}, {"quantity": "saddle's energy from the gas", "definition": "The energy of the saddle less that of the reactants apart. It's negative where the saddle lies below the gas's level.", "eV": {"r²SCAN+rVV10": -0.24, "HSE06-D3(BJ)": -0.43, "rev-vdW-DF2": -0.17, "RPBE": 0.16}, "agreement": "The slab's 3 methods with dispersion agree on the sign, and span 0.26 eV, or 108% of r²SCAN+rVV10's value. RPBE, without dispersion, has the opposite sign to r²SCAN+rVV10.", "zero_point_term_to_add_eV": {"r²SCAN+rVV10": 0.0}}, {"quantity": "reverse barrier", "definition": "The energy of the saddle less that of the path's end.", "eV": {"r²SCAN+rVV10": 1.88, "HSE06-D3(BJ)": 1.85, "rev-vdW-DF2": 1.71, "RPBE": 1.84}, "agreement": "The slab's 3 methods with dispersion span 0.17 eV, or 9% of r²SCAN+rVV10's value.", "zero_point_term_to_add_eV": {"r²SCAN+rVV10": -0.07}}, {"quantity": "adsorption energy", "definition": "The energy of the path's start less that of the reactants apart. It's negative where the gas binds, before it reacts. Only places near the reacting sites were searched.", "eV": {"r²SCAN+rVV10": -0.3, "HSE06-D3(BJ)": -0.47, "rev-vdW-DF2": -0.23, "RPBE": -0.01}, "agreement": "The slab's 3 methods with dispersion agree on the sign, and span 0.24 eV, or 80% of r²SCAN+rVV10's value.", "zero_point_term_to_add_eV": {"r²SCAN+rVV10": 0.04}}, {"quantity": "reaction energy", "definition": "The energy of the path's end less that of the reactants apart. It's negative where the step releases energy. The product is the minimum in which this path ends, and may not be the lowest.", "eV": {"r²SCAN+rVV10": -2.12, "HSE06-D3(BJ)": -2.29, "rev-vdW-DF2": -1.89, "RPBE": -1.68}, "agreement": "The slab's 3 methods with dispersion agree on the sign, and span 0.40 eV, or 19% of r²SCAN+rVV10's value. RPBE, without dispersion, has the same sign as r²SCAN+rVV10.", "zero_point_term_to_add_eV": {"r²SCAN+rVV10": 0.07}}], "rate_constants": {"about": "log₁₀ of rates in s⁻¹ over one saddle at one site, by harmonic transition-state theory. Each takes its method's energies, and r²SCAN+rVV10's quantum vibrations of the atoms that the zero-point terms cover, with those under 50 cm⁻¹ raised to that. The spread is that of the methods with dispersion. It isn't the whole error, since tunnelling, other paths, anharmonic motion and the other atoms' entropy are left out. None is given where a barrier is too low for the theory, or from a molecule that the method binds by under 3kT. They haven't been checked against measurements, and aren't rates of growth or etching.", "tables": [{"of": "From the gas over the saddle. It's for a free site and an ideal gas at 1 Torr, and holds while adsorbed molecules mostly desorb again. None is given where they would mostly fill the site.", "rates": [{"celsius": 400, "log10_per_second": {"r²SCAN+rVV10": 3.5, "HSE06-D3(BJ)": null, "rev-vdW-DF2": 3.0, "RPBE": 0.5}}, {"celsius": 600, "log10_per_second": {"r²SCAN+rVV10": 3.2, "HSE06-D3(BJ)": 4.3, "rev-vdW-DF2": 2.8, "RPBE": 0.9}, "spread_in_decades": 1.5}, {"celsius": 800, "log10_per_second": {"r²SCAN+rVV10": 3.1, "HSE06-D3(BJ)": 4.0, "rev-vdW-DF2": 2.8, "RPBE": 1.2}, "spread_in_decades": 1.2}, {"celsius": 1000, "log10_per_second": {"r²SCAN+rVV10": 3.0, "HSE06-D3(BJ)": 3.8, "rev-vdW-DF2": 2.8, "RPBE": 1.4}, "spread_in_decades": 1.0}]}, {"of": "Backwards from the path's end over the saddle.", "rates": [{"celsius": 400, "log10_per_second": {"r²SCAN+rVV10": -0.9, "HSE06-D3(BJ)": -0.6, "rev-vdW-DF2": 0.4, "RPBE": -0.5}, "spread_in_decades": 1.3}, {"celsius": 600, "log10_per_second": {"r²SCAN+rVV10": 2.3, "HSE06-D3(BJ)": 2.5, "rev-vdW-DF2": 3.3, "RPBE": 2.6}, "spread_in_decades": 1.0}, {"celsius": 800, "log10_per_second": {"r²SCAN+rVV10": 4.3, "HSE06-D3(BJ)": 4.4, "rev-vdW-DF2": 5.1, "RPBE": 4.5}, "spread_in_decades": 0.8}, {"celsius": 1000, "log10_per_second": {"r²SCAN+rVV10": 5.7, "HSE06-D3(BJ)": 5.8, "rev-vdW-DF2": 6.3, "RPBE": 5.8}, "spread_in_decades": 0.6}]}]}, "states": {"about": "All of these are r²SCAN+rVV10's, unless a key names another method. An atom's number is its place in the cell, and a bonded neighbour is any atom within about 1.3 times the sum of the covalent radii, which at a saddle can be a mere contact. Energies count from the surface before the step, with any arriving gas far away. An imaginary wavenumber is from DFT's curvature along a direction that the optimiser's model gave, so its size is a lower limit. Stiff vibrations are the harmonic ones above 1300 cm⁻¹, of the atoms around the reacting bonds alone. Bader's charges are left out where their basins were doubtful, and on a slab with covalent bonds between like atoms, where their signs can mislead. Löwdin's are on another scale, and are too positive by the electrons that their orbitals miss, as their mean shows. A slab's gap and edges are those of the whole thin slab at its k-points, surface states and underside included, so they aren't the material's own. Those points omit Γ, so they can overstate even the slab's gap, and serve only to compare states. Where a molecule has no bound empty level, its LUMO is a state of its box. The dipole is the whole cell's, and is positive where its positive end is on top.", "in_order": [{"state": "the surface before the step", "is": "a minimum", "bonded_neighbours_Å": {"Si3": "Si15 2.35, Si17 2.35, Si14 2.35", "Si110": "Si16 2.40, Si2 2.46, Si4 2.47, Si6 2.47"}, "loewdin_charges_e": {"Si3": -0.18, "Si110": 0.15, "mean of all atoms": 0.04}, "gap_eV": {"r²SCAN+rVV10": 0.8, "HSE06-D3(BJ)": 1.12}, "band_edges_from_the_vacuum_eV": {"r²SCAN+rVV10": {"highest_filled": -5.12, "lowest_empty": -4.32}, "HSE06-D3(BJ)": {"highest_filled": -5.25, "lowest_empty": -4.12}}, "dipole_e_Å": -0.23}, {"state": "the arriving gas", "is": "a molecule of AsH₃", "lengths_Å": {"As112–H113": 1.52}, "stiff_vibrations_per_cm": [2189, 2204, 2204], "bonded_neighbours_Å": {"As112": "H115 1.52, H114 1.52, H113 1.52", "H113": "As112 1.52"}, "loewdin_charges_e": {"As112": 0.09, "H113": 0.03, "mean of all atoms": 0.04}, "homo_lumo_gap_eV": {"r²SCAN+rVV10": 6.79, "HSE06-D3(BJ)": 6.85}}, {"state": "the path's start", "is": "a minimum", "energy_eV": -0.3, "lengths_Å": {"As112–Si110": 2.7, "H113–Si3": 3.92, "As112–H113": 1.5}, "stiff_vibrations_per_cm": [2180, 2233, 2251], "bonded_neighbours_Å": {"Si3": "Si17 2.35, Si14 2.36, Si15 2.36", "Si110": "Si2 2.43, Si6 2.44, Si4 2.45, Si16 2.46, As112 2.70", "As112": "H113 1.50, H114 1.51, H115 1.51, Si110 2.70", "H113": "As112 1.50"}, "loewdin_charges_e": {"Si3": -0.22, "Si110": 0.1, "As112": 0.31, "H113": 0.06, "mean of all atoms": 0.04}, "gap_eV": {"r²SCAN+rVV10": 0.82, "HSE06-D3(BJ)": 1.14}, "dipole_e_Å": 0.45}, {"state": "the saddle", "is": "a saddle", "energy_eV": -0.24, "lengths_Å": {"As112–Si110": 2.57, "H113–Si3": 2.21, "As112–H113": 1.61}, "angles_deg": {"H113–As112–Si110": 100, "As112–H113–Si3": 157}, "imaginary_wavenumber_per_cm": 79, "stiff_vibrations_per_cm": [2165, 2204], "bonded_neighbours_Å": {"Si3": "Si15 2.35, Si17 2.35, Si14 2.35", "Si110": "Si2 2.44, Si6 2.44, Si16 2.53, Si4 2.54, As112 2.57", "As112": "H114 1.51, H115 1.51, H113 1.61, Si110 2.57", "H113": "As112 1.61"}, "loewdin_charges_e": {"Si3": -0.18, "Si110": 0.12, "As112": 0.27, "H113": 0.03, "mean of all atoms": 0.04}, "gap_eV": {"r²SCAN+rVV10": 0.78, "HSE06-D3(BJ)": 1.1}, "dipole_e_Å": 0.22}, {"state": "the path's end", "is": "a minimum", "energy_eV": -2.12, "lengths_Å": {"As112–Si110": 2.39, "H113–Si3": 1.49, "As112–H113": 4.81}, "stiff_vibrations_per_cm": [2151, 2168, 2180], "bonded_neighbours_Å": {"Si3": "H113 1.49, Si15 2.34, Si14 2.34, Si17 2.34", "Si110": "As112 2.39, Si2 2.46, Si6 2.47, Si4 2.47, Si16 2.68", "As112": "H114 1.52, H115 1.52, Si110 2.39", "H113": "Si3 1.49"}, "loewdin_charges_e": {"Si3": 0.16, "Si110": 0.19, "As112": 0.02, "H113": -0.04, "mean of all atoms": 0.04}, "gap_eV": {"r²SCAN+rVV10": 0.72, "HSE06-D3(BJ)": 1.03}, "dipole_e_Å": -0.1}]}, "structures": {"about": "Positions in Å of the reacting groups and the atoms that hold them, with the vacuum along +z. The slab is periodic in its plane, so two bonded atoms may be printed a cell apart. The minima and saddles are r²SCAN+rVV10's.", "the path's start": "Si2 8.94 0.13 17.58; Si3 5.55 1.92 18.18; Si4 12.06 1.92 17.58; Si6 8.94 3.72 17.57; Si14 6.59 0.13 17.06; Si15 3.47 1.92 17.07; Si16 9.98 1.92 16.40; Si17 6.59 3.72 17.06; Si110 9.97 1.92 18.86; As112 9.23 2.07 21.45; H113 7.73 2.06 21.43; H114 9.41 3.39 22.15; H115 9.43 1.18 22.65", "the saddle": "Si2 8.94 0.13 17.57; Si3 5.54 1.92 18.09; Si4 12.04 1.92 17.59; Si6 8.94 3.72 17.57; Si14 6.60 0.10 17.04; Si15 3.43 1.92 17.06; Si16 9.97 1.92 16.41; Si17 6.60 3.74 17.04; Si110 9.89 1.92 18.93; As112 8.13 1.95 20.81; H113 6.79 1.93 19.92; H114 7.91 3.13 21.71; H115 7.88 0.85 21.81", "the path's end": "Si2 9.01 0.18 17.65; Si3 5.55 1.92 17.77; Si4 12.00 1.92 17.64; Si6 9.01 3.67 17.65; Si14 6.69 0.02 17.03; Si15 3.34 1.92 17.01; Si16 9.99 1.92 16.40; Si17 6.68 3.83 17.03; Si110 10.00 1.92 19.08; As112 9.82 1.93 21.46; H113 5.53 1.92 19.26; H114 10.85 3.03 21.57; H115 10.88 0.85 21.57"}, "run_times": ["relaxations with the learned potential PET-MAD and D3(BJ) (111 atoms): 31 s on 8 vCPUs (AMD EPYC).", "search for the step's paths with the learned potential PET-MAD and D3(BJ) (115 atoms): 1,645 s on 16 vCPUs (Intel Xeon).", "r²SCAN+rVV10 relaxation in our DFT code, with the learned potential PET-MAD choosing the steps, 5 runs (111 to 115 atoms): 46 to 343 s each on 16 vCPUs (AMD EPYC, Intel Xeon).", "r²SCAN+rVV10 single point in our DFT code, with a search for lower electronic states, 8 runs (111 to 115 atoms): 126 to 594 s each on 16 vCPUs (AMD EPYC).", "r²SCAN+rVV10 relaxation of a molecule in our DFT code, with the learned potential PET-MAD choosing the steps (4 atoms): 14 s on 8 vCPUs (AMD EPYC).", "r²SCAN+rVV10 single point of a molecule in our DFT code, with a search for lower electronic states (4 atoms): 15 s on 8 vCPUs (AMD EPYC).", "r²SCAN+rVV10 search for saddles and their ends in our DFT code, with the learned potential PET-MAD choosing the steps (115 atoms): 2,741 s on 16 vCPUs (AMD EPYC).", "rev-vdW-DF2 single point of a molecule in our DFT code, with a search for lower electronic states (4 atoms): 11 s on 8 vCPUs (AMD EPYC).", "RPBE single point of a molecule in our DFT code, with a search for lower electronic states (4 atoms): 7 s on 8 vCPUs (AMD EPYC).", "HSE06-D3(BJ) single point of a molecule in our DFT code, with a search for lower electronic states (4 atoms): 12 s on 8 vCPUs (AMD EPYC).", "rev-vdW-DF2 single point in our DFT code, with a search for lower electronic states (111 atoms): 88 s on 16 vCPUs (AMD EPYC).", "RPBE single point in our DFT code, with a search for lower electronic states (111 atoms): 73 s on 16 vCPUs (AMD EPYC).", "HSE06-D3(BJ) single point in our DFT code, with a search for lower electronic states (111 atoms): 20 s on one H200.", "rev-vdW-DF2 single points on 3 structures in our DFT code, with a search for lower electronic states (115 atoms): 538 s on 16 vCPUs (AMD EPYC).", "RPBE single points on 3 structures in our DFT code, with a search for lower electronic states (115 atoms): 505 s on 16 vCPUs (AMD EPYC).", "HSE06-D3(BJ) single points on 3 structures in our DFT code, with a search for lower electronic states (115 atoms): 55 s on one H200.", "r²SCAN+rVV10 force constants by finite differences in our DFT code, 4 runs (111 to 115 atoms): 598 to 1,390 s each on 16 vCPUs (AMD EPYC).", "r²SCAN+rVV10 force constants by finite differences in our DFT code (4 atoms): 38 s on 8 vCPUs (AMD EPYC)."]}